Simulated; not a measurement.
{"formula": "Cu2MnSiS4", "space_group": "I-42m", "property": "dielectric response", "method": {"name": "r²SCAN finite displacements for the vibrations and the Born charges, by forces and Berry phases, and PBEsol+U (U = 3.9 eV on Mn) perturbation theory for the electronic permittivity, at 0 K, in its magnetic order and averaged over that order's domains", "program": "dft", "known_error": "In our tests on magnetic insulators, nearly all with a U, PBEsol's electronic permittivity on its own structures was typically 17% above the measured one (17 crystals, whose mean errors ran from 5 to 40%), and in CrN, where it stood in as it does here, both permittivities were about 35% above those of one measured film."}, "notes": ["The indices and the reflectance, at normal incidence, hold well below the gap and above the vibrations, and the polarisability is by Clausius and Mossotti's relation. A single permittivity is a mean over directions, and the single index and the reflectance follow from the mean electronic permittivity. The principal indices are listed lowest first, and the birefringence is their spread.", "Tensors have x along a and y in the plane of a and b, and a Born tensor is that of the atom at its site's listed position, with a row for each direction of the field.", "The listed frequencies are harmonic, at Γ and transverse, with each degenerate set given once. Stability away from Γ wasn't calculated.", "The static permittivity is for a cell that keeps its shape, so it leaves out any part from a piezoelectric strain.", "The remaining notes are on the crystal's structure and ground state.", "r²SCAN can choose the wrong magnetic order, or give one to a crystal that really has none."], "caution": "Some of these results are doubtful; see the notes after them.", "values": {"static_permittivity": 9.62, "electronic_permittivity": 7.46, "ionic_permittivity": 2.16, "refractive_index": 2.73, "principal_refractive_indices": [2.711, 2.711, 2.773], "birefringence": 0.061, "reflectance_below_the_gap": 0.215, "electronic_polarisability_Å3_per_formula_unit": 23.9, "static_permittivity_tensor": [[9.8, 0, 0], [0, 9.8, 0], [0, 0, 9.27]], "electronic_permittivity_tensor": [[7.35, 0, 0], [0, 7.35, 0], [0, 0, 7.69]], "born_charges_e": [{"site": "Cu", "mean": 0.6, "tensor": [[0.62, -0.07, 0], [0.07, 0.62, 0], [0, 0, 0.56]]}, {"site": "Mn", "mean": 2.14, "tensor": [[2.37, 0, 0], [0, 2.37, 0], [0, 0, 1.69]]}, {"site": "Si", "mean": 3.09, "tensor": [[3.04, 0, 0], [0, 3.04, 0], [0, 0, 3.2]]}, {"site": "S", "mean": -1.61, "tensor": [[-1.66, -0.69, 0.17], [-0.69, -1.66, 0.17], [0.29, 0.29, -1.5]]}], "infrared_active_frequencies_cm-1": [77, 115, 115, 180, 209, 283, 290, 324, 484, 497], "permittivity_that_each_adds": [0.17, 0.02, 0.01, 0.12, 0.37, 0.12, 0.43, 0.12, 0.54, 0.26], "other_optical_frequencies_cm-1": [85, 285, 294, 316, 382], "highest_polar_longitudinal_frequency_cm-1": 522}, "structure": {"cell": {"a": 5.349, "c": 10.263}, "sites": [["Cu", "4d", 0, 0.5, 0.25], ["Mn", "2a", 0, 0, 0], ["Si", "2b", 0, 0, 0.5], ["S", "8i", 0.2277, 0.2277, 0.3753]], "relaxed_in": "r²SCAN", "starting_structure": "a calculated one from the Alexandria database"}, "ground_state": {"method": "r²SCAN", "program": "dft", "energy_above_hull_meV_per_atom": 0, "magnetic_order": "antiferromagnetic"}, "notes_on_the_results": {"notes": ["Those differ slightly, which adds to the error of any difference between the runs, and can by itself fail a check.", "Perturbation theory here doesn't take r²SCAN with spin, so the electronic permittivity is PBEsol+U's, on the same structure. HSE06 gave no electronic permittivity. The response to a field didn't converge with the k-points of our usual mesh, and no finer one was run. So PBEsol stood in for HSE06, with a U of 3.9 eV on Mn. In our tests PBEsol+U's value was 8 to 34% above HSE06's in seven magnets, and 81% in one with a narrow gap, so it doesn't compare well with another crystal's in HSE06.", "Of the 2.16 that the ions add to the mean permittivity, 0.54 comes from the vibration at 484 cm⁻¹ (kinetic energy 60% Si and 40% S), 0.43 from that at 290 cm⁻¹ (74% S and 23% Mn) and 0.37 from that at 209 cm⁻¹ (39% S, 24% Cu, 22% Mn and 15% Si). The lowest vibration that adds 0.1 or more is at 77 cm⁻¹ (40% Cu, 36% Mn and 23% S), and adds 0.17. The polar vibrations' mean frequency, weighted by what each adds and taken over inverse squares, is 201 cm⁻¹.", "The lowest optical vibration's kinetic energy is 40% Cu, 36% Mn and 23% S, and the highest one's 63% Si and 37% S.", "For comparison, the crystal was relaxed again and calculated wholly in PBEsol, with a U of 3.9 eV on Mn. Its volume there is 1.1% smaller. Its gap on the k-mesh is then 1.60 eV. That gives a mean electronic permittivity of 7.57 and a static one of 9.69, with the lowest vibration at 72 cm⁻¹. That relaxation, and any run in PBEsol with phonons or Berry phases, count in this record's times, but not in its values.", "A separate calculation in HSE06, on the structure that is given, and free to go on to a finer k-mesh, gave a mean electronic permittivity of 5.98.", "The remaining notes are on the crystal's structure and ground state.", "Without a U, the gap in r²SCAN of a compound with moments on an open d shell can be several times too narrow."]}, "run_times": {"this_property": ["r²SCAN finite-difference Γ-point phonons with their ground state (16 atoms, 64 k-points, spin-polarised): 5.7 min on 16 vCPUs (Intel Xeon).", "r²SCAN single point with Berry-phase polarisation, 25 runs (16 atoms, 6×6×6 k-mesh, spin-polarised): 44 s to 2.0 min each on 16 vCPUs, summing to 35 min.", "HSE06 single point (16 atoms, 25 k-points, spin-polarised): 34 s on 16 vCPUs (Intel Xeon).", "HSE06 DFPT permittivity and Born charges with their ground state (16 atoms, 25 k-points, spin-polarised): 24 min on 32 vCPUs (Intel Xeon).", "PBEsol+U single point (16 atoms, 50 k-points, spin-polarised): 22 s on 4 vCPUs (AMD EPYC).", "PBEsol+U single point, 2 runs (16 atoms, 144 k-points, spin-polarised): 16 to 17 s each on 16 vCPUs.", "PBEsol+U single point with band energies, 4 runs (16 atoms, 144 k-points, spin-polarised): from 17 s (bands at 5 k-points) to 51 s (bands at 77 k-points) on 16 vCPUs, summing to 2.0 min.", "PBEsol+U DFPT permittivity and Born charges with their ground state (16 atoms, 25 k-points, spin-polarised): 3.0 min on 16 vCPUs (Intel Xeon).", "PBEsol+U DFPT permittivity and Born charges with their ground state (16 atoms, 64 k-points, further k-points of its own for the field's response, spin-polarised): 70 s on 16 vCPUs (Intel Xeon).", "PBEsol+U relaxation (16 atoms, 50 k-points, spin-polarised, 5 steps): 14 s on 16 vCPUs (AMD EPYC).", "PBEsol+U DFPT Γ-point phonons, permittivity and Born charges with their ground state (16 atoms, 64 k-points, further k-points of its own for the field's response, spin-polarised): 3.7 min on 16 vCPUs (Intel Xeon).", "Together these used 26 vCPU-hours."]}}